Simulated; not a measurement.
{"formula": "Rh2Sn3S3", "space_group": "R-3", "property": "spin–orbit splittings at the band edges", "method": {"name": "r²SCAN with spin–orbit coupling", "program": "dft", "known_error": "In our tests on 11 semiconductors with no atom heavier than tellurium, r²SCAN's split-off energies were typically 5% under the measured ones (in Carrier and Wei, arXiv:cond-mat/0403409), while its gaps are usually too narrow, and its spin splittings have had only one test against measurement (Sakano et al., arXiv:1205.3005)."}, "notes": ["The bands, and so the gap, were made self-consistent with spin–orbit coupling, with no atom moved.", "The crystal has an inversion, which with time reversal keeps every level twofold, so no band's spins are split.", "Coordinates of k are in the reciprocal axes of the conventional cell."], "structure": {"cell": {"a": 12.364, "c": 15.125}, "sites": [["Rh", "6c", 0, 0, 0.2427], ["Rh", "18f", -0.0005, 0.4973, 0.2414], ["Sn", "18f", 0.0157, 0.1774, 0.3394], ["Sn", "18f", 0.0579, 0.6011, 0.6027], ["S", "18f", 0.0191, 0.1824, 0.8337], ["S", "18f", 0.0509, 0.5998, 0.0995]], "relaxed_in": "r²SCAN", "starting_structure": "a calculated one from the Alexandria database"}, "values": {"r²SCAN_gap_without_the_coupling_eV": 0.67, "r²SCAN_gap_with_the_coupling_eV": 0.68, "valence_top_at": "Γ", "conduction_bottom_at": "near k = (0.21, 0.17, 0.17)", "valence_spin_splitting_meV": 0, "valence_spin_splitting_coefficient_α_eV_Å": 0, "conduction_spin_splitting_meV": 0, "conduction_spin_splitting_coefficient_α_eV_Å": 0}, "ground_state": {"method": "r²SCAN", "program": "dft", "energy_above_hull_meV_per_atom": 0, "magnetic_order": "none"}, "notes_on_the_results": {"notes": ["Without the coupling, neither edge is a threefold level that lies clear of the other bands, so no split-off energy is given.", "The remaining notes are on the crystal's structure and ground state.", "At its size, the gap in r²SCAN is typically 20 to 40% too narrow, by our tests, and can be under half the real one."]}, "run_times": {"this_property": ["r²SCAN+SOC single point with band energies (32 atoms, 3×3×3 k-mesh, with a search for the band edges over many further k-points): 48 s on 16 vCPUs (AMD EPYC)."]}}